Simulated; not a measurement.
{"formula": "La4PdSe2S", "space_group": "P2/m", "property": "relaxed structure and formation energy", "method": {"name": "r²SCAN+rVV10", "program": "dft"}, "notes": ["A learned potential took the relaxation's first steps, and DFT finished it. No distortion of lower symmetry was looked for, except any that an order of spins or orbitals brings, so the crystal may be unstable against one.", "The hull is built from a list of measured and predicted phases of these elements, in the same method. Most of those were relaxed by a learned potential and then loosely by DFT, which in a few left the potential's cell as it was.", "In our tests the cohesive energies of 22 transition metals missed by 0.4 eV per atom on average, and a compound carries its elements' errors in proportion.", "The states at the Fermi level are averaged over about 0.1 eV.", "A label such as La1 counts that element's sites, in the structure's order.", "Our list of phases has no other structure of this formula, so none was compared."], "values": {"formation_energy_eV_per_atom": -1.906, "energy_above_hull_meV_per_atom": 53, "cohesive_energy_eV_per_atom": 5.64, "band_gap_eV": 0.0, "states_at_fermi_level_per_eV_per_atom": 0.58, "unenhanced_sommerfeld_coefficient_mJ_per_K2_per_mol_of_atoms": 1.37, "density_g_per_cm3": 6.44, "volume_Å3_per_atom": 27.45, "magnetic_order": "none", "dimensions_of_bonding": 3, "is_polar": false, "nearest_neighbours_Å": {"La–Pd": 2.94, "La–S": 2.95, "La–Se": 3.02}, "neighbours": {"La1": "2 S at 2.95 Å, 3 Se (1 at 3.02 and 2 at 3.05 Å) and 1 Pd at 3.08 Å", "La2": "2 Pd at 2.94 Å, 1 S at 3.01 Å and 3 Se (2 at 3.06 and 1 at 3.09 Å)", "Pd": "6 La (4 at 2.94 and 2 at 3.08 Å) [octahedron]", "Se1": "6 La (4 at 3.05 and 2 at 3.09 Å)", "Se2": "6 La (2 at 3.02 and 4 at 3.06 Å)", "S": "6 La (4 at 2.95 and 2 at 3.01 Å)"}, "lowest_mixture_of_other_formulas": [{"formula": "LaSe", "space_group": "Fm-3m", "share_of_atoms": 0.5, "formation_energy_eV_per_atom": -2.274, "structure_is_from": "the Materials Project"}, {"formula": "LaPd", "space_group": "Cmcm", "share_of_atoms": 0.25, "formation_energy_eV_per_atom": -0.822, "structure_is_from": "the Materials Project"}, {"formula": "LaS", "space_group": "Fm-3m", "share_of_atoms": 0.25, "formation_energy_eV_per_atom": -2.466, "structure_is_from": "the Materials Project"}], "energy_above_that_mixture_meV_per_atom": 53}, "structure": {"cell": {"a": 7.433, "b": 4.192, "c": 7.486, "beta": 109.7}, "sites": [["La", "2m", 0.2611, 0, 0.7563], ["La", "2n", 0.2437, 0.5, 0.2369], ["Pd", "1a", 0, 0, 0], ["Se", "1f", 0, 0.5, 0.5], ["Se", "1g", 0.5, 0, 0.5], ["S", "1e", 0.5, 0.5, 0]], "relaxed_in": "r²SCAN+rVV10", "before_relaxation": {"source": "a calculated one from the Alexandria database", "space_group": "P2/m", "cell": {"a": 7.45, "b": 4.216, "c": 7.489, "beta": 109.39}, "sites": [["La", "2m", 0.2609, 0, 0.7569], ["La", "2n", 0.2477, 0.5, 0.2404], ["Pd", "1a", 0, 0, 0], ["Se", "1f", 0, 0.5, 0.5], ["Se", "1g", 0.5, 0, 0.5], ["S", "1e", 0.5, 0.5, 0]]}}, "notes_on_the_results": {"notes": ["Through its 3 Se and 2 S, La1 shares edges with 8 La, and corners with 9 La (La–S/Se–La 89 to 180°). Through its 3 Se and 1 S, La2 shares edges with 5 La, and corners with 10 La (La–Se/S–La 86 to 180°). That count leaves out Pd.", "The formation energy is relative to double hcp La, fcc Pd (ferromagnetic in r²SCAN+rVV10, unlike the real metal; the moments lower that metal by about 10 meV per Pd atom), trigonal Se and orthorhombic S₈.", "No lower state came from starting with parallel or opposed spins."], "on_the_method": {"known_error": "On compounds with a large volume per atom in our tests, it missed measured formation enthalpies by 0.06 eV per atom and volumes by 1.7% on average. Its competing phases and elements may have used any of our builds. Put on one zero, their energies agreed within 0.13 meV per atom in nine of ten, but about one magnetic run in fifty ended in another state."}}, "run_times": {"relaxation_and_ground_state": ["The learned potential PET-MAD, first guess at the structure, which DFT may not use (8 atoms): 12 s on 4 vCPUs (AMD EPYC).", "r²SCAN+rVV10 single point, 4 runs (8 atoms): from 13 s (144 k-points, light settings) to 33 s (48 k-points, spin-polarised) on 4 vCPUs (AMD EPYC), summing to 75 s.", "r²SCAN+rVV10 single point, 9 runs: from 9 s (8 atoms, 144 k-points, spin-polarised, light settings) to 33 s (16 atoms, 84 k-points, spin-polarised, light settings) on 16 vCPUs (AMD EPYC), summing to 2.2 min.", "r²SCAN+rVV10 relaxation, 2 runs (8 atoms): 18 s (168 k-points, 6 steps) and 22 s (384 k-points, 5 steps) on 16 vCPUs (AMD EPYC).", "r²SCAN+rVV10 single point with band energies (8 atoms, 224 k-points, bands at 299 k-points): 19 s on 16 vCPUs (AMD EPYC).", "Together these used 56 vCPU-minutes."]}}